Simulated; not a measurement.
{"formula": "C4H12Cl4FeP", "space_group": "P6_3mc", "property": "band gap", "method": {"name": "HSE06, without phonons or spin–orbit coupling", "program": "dft", "known_error": "In our tests on 44 magnetic insulators of 3d metals, HSE06 missed the measured gap, mostly an edge of absorption, by 0.7 eV on average, and was usually too wide."}, "notes": ["Whether the gap is direct is judged in the zone of the magnetic cell, which is twice as large as the crystal's primitive cell and folds its bands.", "Excitations within a partly filled d shell can absorb light far below this gap.", "The remaining notes are on the crystal's structure and ground state.", "r²SCAN+rVV10 can choose the wrong magnetic order, or give one to a crystal that really has none."], "values": {"band_gap_eV": 3.89, "gap_type": "direct", "least_direct_gap_eV": 3.89}, "structure": {"cell": {"a": 7.472, "c": 12.114}, "sites": [["Fe", "2a", 0, 0, -0.0035], ["C", "2b", "1/3", "2/3", 0.0951], ["C", "6c", 0.4635, 0.5365, 0.2914], ["P", "2b", "1/3", "2/3", 0.2425], ["H", "6c", 0.2537, 0.7463, 0.0658], ["H", "6c", 0.4632, 0.5368, 0.3814], ["H", "12d", -0.0051, 0.3779, 0.2608], ["Cl", "2a", 0, 0, 0.3148], ["Cl", "6c", 0.1611, 0.8389, 0.5542]], "relaxed_in": "r²SCAN+rVV10", "starting_structure": "a calculated one from the Materials Project"}, "ground_state": {"method": "r²SCAN+rVV10", "program": "dft", "energy_above_hull_meV_per_atom": 0, "band_gap_eV": 2.34, "magnetic_order": "antiferromagnetic"}, "run_times": {"this_property": ["HSE06 single point with band energies (88 atoms, 4 k-points, bands at 8 k-points, spin-polarised): 3.1 min on 32 vCPUs (AMD EPYC)."]}}